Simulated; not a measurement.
{"formula": "C6H5Cl3Se", "space_group": "P-1", "property": "effective masses", "method": {"name": "r²SCAN+rVV10 without spin–orbit coupling or phonons, as the bare bands' conductivity masses, averaged over each edge's carriers at 300 K", "program": "The DFT code and BoltzTraP2 26.3.1", "known_error": "We have no test on bands as narrow as its holes', whose masses depend strongly on the functional, and whose real carriers often hop as small polarons, while in our tests the electrons' masses of 12 semiconductors were 8% off HSE06's."}, "notes": ["A carrier's mass is the harmonic mean over directions.", "The distance to the next band is the least at one k-point, among the states within 0.1 eV of the edge.", "Values are capped at 50 mₑ. A heavier mass is only rough, and the interpolation's noise can make it far too light.", "Coordinates of k are in the reciprocal axes of the conventional cell.", "The remaining notes are on the crystal's structure and ground state.", "The gap in r²SCAN+rVV10 is typically 20 to 30% too narrow, by our tests."], "structure": {"cell": {"a": 7.062, "b": 8.495, "c": 13.65, "alpha": 99.02, "beta": 92.88, "gamma": 90.56}, "sites": [["C", "2i", 0.1424, 0.2941, 0.2966], ["C", "2i", 0.1412, 0.2957, 0.3985], ["C", "2i", 0.1464, 0.1503, 0.2322], ["C", "2i", 0.1508, 0.0102, 0.2722], ["C", "2i", 0.1524, 0.0089, 0.3739], ["C", "2i", 0.1473, 0.1536, 0.437], ["C", "2i", 0.3488, 0.895, 0.7001], ["C", "2i", 0.3479, 0.5699, 0.6242], ["C", "2i", 0.3461, 0.6236, 0.7255], ["C", "2i", 0.3452, 0.7843, 0.7649], ["C", "2i", 0.3522, 0.6824, 0.5606], ["C", "2i", 0.3542, 0.8442, 0.5985], ["H", "2i", 0.1387, 0.4047, 0.2666], ["H", "2i", 0.1344, 0.4084, 0.4478], ["H", "2i", 0.1456, 0.1493, 0.1528], ["H", "2i", 0.1571, 0.8984, 0.4037], ["H", "2i", 0.1479, 0.1549, 0.5166], ["H", "2i", 0.3487, 0.021, 0.7296], ["H", "2i", 0.3469, 0.444, 0.5949], ["H", "2i", 0.3422, 0.824, 0.8441], ["H", "2i", 0.3542, 0.643, 0.4811], ["H", "2i", 0.3609, 0.9316, 0.5487], ["Se", "2i", 0.1545, 0.8081, 0.1814], ["Se", "2i", 0.349, 0.4696, 0.8178], ["Cl", "2i", 0.0988, 0.133, 0.9154], ["Cl", "2i", 0.0786, 0.3128, 0.7011], ["Cl", "2i", 0.1275, 0.5913, 0.913], ["Cl", "2i", 0.3743, 0.8921, 0.0857], ["Cl", "2i", 0.4201, 0.7166, 0.3002], ["Cl", "2i", 0.3967, 0.411, 0.0923]], "relaxed_in": "r²SCAN+rVV10", "starting_structure": "a measured one from the Crystallography Open Database"}, "values": {"electron_mass_mₑ": 1.3, "electron_masses_by_direction_mₑ": {"at 2° from a": 0.44, "at 2° from b": 9.2, "normal to the ab plane": 33}, "electron_density_of_states_mass_mₑ": 2.5, "effective_density_of_conduction_states_at_300_K_per_cm3": 1e+20, "conduction_bottom_at": "zone-boundary point k = (0, 0, 0.5)", "distance_to_the_next_conduction_band_eV": 0.03, "hole_mass_mₑ": 3.7, "hole_masses_by_direction_mₑ": {"along a": 1.3, "along b": 27, "normal to the ab plane": "over 50"}, "hole_density_of_states_mass_mₑ": 5.9, "effective_density_of_valence_states_at_300_K_per_cm3": 3.6e+20, "valence_top_at": "Γ", "distance_to_the_next_valence_band_eV": 0.01}, "ground_state": {"method": "r²SCAN+rVV10", "program": "dft", "energy_above_hull_meV_per_atom": 180, "magnetic_order": "none"}, "notes_on_the_results": {"notes": ["The valence band comes within 0.02 eV of its top at the zone-boundary point k = (0, 0, 0.5) too.", "Holes, whose edge lies at Γ: 1.31 mₑ along a, 26.9 along b and 880 normal to the ab plane, with a harmonic mean of 3.74. Their band comes within 0.02 eV of that edge at the zone-boundary point k = (0, 0, 0.5), where the gap counts as direct. Their density-of-states mass, with all bands and valleys, is 5.91 mₑ. At the edge's own wavevector, the next band lies 0.09 eV lower. Among the states within 0.1 eV of the edge, that vertical distance falls to about 0.01 eV."]}, "run_times": {"this_property": ["r²SCAN+rVV10 single point with band energies, 5 runs (60 atoms, 18 k-points): from 32 s (bands at 42 k-points) to 2.0 min (bands at 320 k-points) on 16 vCPUs (AMD EPYC), summing to 6.5 min.", "BoltzTraP2, band interpolation and Boltzmann transport (60 atoms, 9 bands, 565 irreducible k-points): 5 s on 4 vCPUs (AMD EPYC).", "Together these used 1.8 vCPU-hours."]}}